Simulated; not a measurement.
{"material": "amorphous Al₆₂Hf₂₆Ba₁₂ oxide", "family": "amorphous high-κ oxides", "design": {"base": "Al", "second": "Ba", "second_percent": 12, "third": "Hf", "third_percent": 26, "fourth": null, "fourth_percent": 0, "nitrogen": 0}, "nominal_atomic_percent": {"Al": 24.12, "Ba": 4.67, "Hf": 10.12, "O": 61.09}, "method": "One cell of this glass, which learned potentials quenched from the melt and DFT then relaxed. One cell's values scatter about the glass's. Springs kept the hot anions from pairing. So fast a quench leaves more disorder than a real glass has, and the composition may really crystallise or unmix. VASP then calculated the cells in r²SCAN+rVV10 at one k-point, without spin. A cell counts as relaxed if no force is over 0.15 eV/Å. A learned potential proposes how the ions follow a strain or a field, and directions in which it slides are pinned. That can leave one cell's modulus a fifth too high. The moduli are Voigt's averages, an upper bound. Neighbours are counted within 1.32 times the cation's usual distance to its three nearest anions, and their means are over the cations. The mean bond length averages each kind of bond's median. The formation energy is from the elements' crystals and molecules, whose runs had their own cutoff and k-meshes, with no correction. The electrons' responses are plain r²SCAN's. The spectrum is of independent electrons on a finer mesh, with the empty bands raised by HSE06's shift. Tauc's line is fitted where α is 30,000 to 200,000 per cm, and no gap is given where it ends well below the cells' lowest transitions. The index is at 633 nm, from ε∞ in a finite field, with that spectrum's dispersion.", "check_against_measurements": {"summary": "Against measurements on dense films and bulk glasses of oxides and oxynitrides, this method's mean error, and its root-mean-square error in a change, were: density 1% low and 5% (45 cases); Young's modulus 18% low and 21% (29 cases); index 1% high and 3% (34 cases); dielectric constant κ 3% low and 37% (76 cases); Tauc gap 13% low and 23% (31 cases, and 1 with no value). Over amorphous materials of all sorts, they were 1% high and 2% for 50 bond lengths, and 1% high and 13% for 53 coordination numbers. No formation energy or thermal conductivity was compared.", "properties": {"density": {"bar": "met", "least_change_taken_as_resolved": "12%"}, "Young's modulus": {"bar": "missed, with an error in a change of 21% (23% among films), against a bar of 11% and 64% for predicting no change", "least_change_taken_as_resolved": "26%"}, "refractive index": {"bar": "missed, with an error in a change of 4.1% among films, against a bar of 3.5% and 19% for predicting no change", "least_change_taken_as_resolved": "7%"}, "dielectric constant κ": {"bar": "missed, with an error in a change of 37% (45% among films), against a bar of 15% and 90% for predicting no change", "least_change_taken_as_resolved": "57%"}, "Tauc gap": {"bar": "missed, with an error in a change of 23%, against a bar of 9% and 39% for predicting no change", "least_change_taken_as_resolved": "26%"}, "mean bond length": {"bar": "missed, with an error in a change of 2.7% among films, against a bar of 2% and 22% for predicting no change", "least_change_taken_as_resolved": "4%"}, "mean coordination number": {"bar": "missed, with an error in a change of 13% (15% among films), against a bar of 10% and 69% for predicting no change", "least_change_taken_as_resolved": "17%"}}}, "atoms_in_the_cell": {"Al": 24, "Ba": 4, "Hf": 10, "O": 60}, "density_g_per_cm3": 5.599, "youngs_modulus_gpa": 127.752, "mean_coordination": 5.632, "mean_bond_length_angstrom": 2.072, "formation_energy_ev_per_atom": -3.399, "static_dielectric_constant": 12.087, "refractive_index": 1.825, "tauc_gap_ev": 5.729, "bulk_modulus_gpa": 109.462, "shear_modulus_gpa": 48.929, "electronic_dielectric_constant": 3.261, "hse06_gap_between_levels_at_gamma_ev": 5.368, "failures": [], "structure_from_the_learned_potential": {"cubic_cell_side_angstrom": 10.528, "positions_angstrom": {"Al": [[5.853, 9.877, 8.881], [7.795, 5.42, 8.968], [5.53, 1.726, 3.791], [7.936, 8.716, 10.185], [2.12, 6.684, 6.974], [5.473, 7.105, 7.798], [8.687, 10.166, 7.935], [8.292, 1.063, 5.626], [2.789, 0.215, 9.534], [8.244, 7.87, 6.866], [0.752, 8.775, 8.365], [0.544, 5.659, 9.424], [3.555, 7.59, 9.543], [5.414, 5.01, 9.935], [3.193, 9.393, 6.941], [5.82, 2.928, 1.26], [7.969, 0.831, 10.372], [3.345, 5.004, 1.157], [5.819, 4.502, 3.487], [9.334, 3.537, 10.012], [4.461, 2.118, 9.02], [6.804, 6.896, 4.579], [7.108, 2.505, 7.746], [2.846, 9.935, 4.436]], "Ba": [[9.612, 4.876, 6.009], [9.177, 8.999, 3.473], [5.013, 9.399, 1.692], [3.455, 3.683, 6.289]], "Hf": [[5.861, 9.637, 5.369], [0.732, 1.925, 4.593], [8.745, 2.252, 2.506], [0.595, 1.936, 8.187], [8.434, 5.859, 1.538], [0.769, 4.248, 2.23], [2.711, 1.787, 2.174], [1.427, 7.459, 1.362], [3.395, 6.899, 4.16], [0.154, 0.3, 0.595]], "O": [[9.358, 3.868, 1.311], [6.76, 9.984, 0.046], [6.027, 5.532, 8.369], [5.002, 9.912, 7.231], [0.296, 9.076, 1.495], [2.611, 5.888, 2.546], [3.862, 8.582, 5.375], [8.037, 3.658, 8.744], [4.976, 4.489, 1.884], [0.361, 3.694, 9.141], [2.485, 3.467, 1.17], [8.427, 6.338, 7.68], [3.943, 5.862, 10.261], [6.855, 3.004, 2.917], [6.311, 7.612, 6.323], [2.928, 9.169, 8.747], [2.028, 3.183, 3.663], [4.778, 1.68, 2.068], [7.825, 9.895, 6.21], [3.123, 8.104, 0.652], [4.599, 0.483, 9.661], [7.335, 2.271, 0.639], [9.343, 5.512, 10.004], [1.373, 5.495, 0.498], [6.355, 8.435, 3.796], [2.28, 5.96, 5.39], [8.824, 0.465, 1.594], [0.949, 2.764, 6.375], [5.185, 5.949, 4.446], [0.926, 7.527, 9.669], [5.259, 8.117, 9.3], [3.697, 6.814, 7.773], [5.369, 2.617, 7.658], [9.439, 1.055, 4.249], [4.466, 0.212, 4.137], [9.629, 0.978, 7.143], [2.71, 1.871, 8.661], [10.307, 6.164, 2.398], [7.82, 2.651, 6.173], [9.175, 9.912, 9.818], [1.666, 8.336, 6.879], [7.432, 8.754, 8.448], [1.806, 0.542, 3.533], [10.023, 3.479, 3.77], [4.992, 3.302, 10.201], [6.972, 5.316, 0.148], [2.392, 0.17, 6.008], [9.737, 8.761, 7.498], [2.455, 8.481, 3.291], [7.319, 5.635, 3.252], [8.481, 7.202, 5.176], [6.844, 0.759, 4.463], [1.023, 5.656, 7.743], [9.606, 1.76, 9.92], [8.131, 7.73, 1.05], [0.435, 1.986, 1.871], [4.953, 3.233, 4.44], [7.313, 0.859, 8.56], [2.318, 0.476, 0.702], [0.958, 0.014, 9.092]]}}, "structure_relaxed_by_dft": {"cubic_cell_side_angstrom": 10.534, "positions_angstrom": {"Al": [[5.859, 9.89, 8.877], [7.802, 5.426, 8.974], [5.535, 1.733, 3.782], [7.949, 8.723, 10.191], [2.113, 6.694, 6.971], [5.472, 7.109, 7.799], [8.697, 10.177, 7.944], [8.299, 1.058, 5.634], [2.787, 0.213, 9.545], [8.238, 7.884, 6.874], [0.748, 8.777, 8.383], [0.552, 5.647, 9.44], [3.554, 7.594, 9.546], [5.422, 5.013, 9.951], [3.175, 9.418, 6.932], [5.833, 2.936, 1.255], [7.981, 0.838, 10.385], [3.332, 5.01, 1.149], [5.824, 4.509, 3.479], [9.334, 3.536, 10.03], [4.462, 2.117, 9.024], [6.805, 6.902, 4.576], [7.118, 2.514, 7.754], [2.831, 9.925, 4.405]], "Ba": [[9.641, 4.897, 5.993], [9.183, 9.007, 3.467], [5.01, 9.405, 1.677], [3.473, 3.707, 6.296]], "Hf": [[5.851, 9.645, 5.362], [0.758, 1.868, 4.663], [8.767, 2.258, 2.525], [0.595, 1.946, 8.209], [8.46, 5.86, 1.536], [0.783, 4.218, 2.245], [2.716, 1.77, 2.201], [1.421, 7.458, 1.368], [3.402, 6.902, 4.155], [0.163, 0.3, 0.603]], "O": [[9.37, 3.875, 1.32], [6.77, 9.992, 0.041], [6.026, 5.539, 8.379], [4.989, 9.933, 7.225], [0.295, 9.08, 1.493], [2.626, 5.885, 2.557], [3.845, 8.601, 5.37], [8.044, 3.663, 8.754], [4.987, 4.502, 1.869], [0.366, 3.704, 9.167], [2.503, 3.459, 1.214], [8.424, 6.347, 7.685], [3.947, 5.866, 10.259], [6.867, 3.008, 2.922], [6.301, 7.623, 6.323], [2.915, 9.177, 8.742], [2.032, 3.126, 3.705], [4.791, 1.68, 2.056], [7.819, 9.899, 6.217], [3.126, 8.103, 0.646], [4.599, 0.479, 9.658], [7.354, 2.285, 0.636], [9.352, 5.514, 10.017], [1.4, 5.483, 0.5], [6.34, 8.438, 3.795], [2.28, 5.974, 5.389], [8.836, 0.474, 1.597], [0.964, 2.786, 6.415], [5.19, 5.956, 4.445], [0.917, 7.527, 9.69], [5.252, 8.133, 9.291], [3.69, 6.821, 7.773], [5.376, 2.615, 7.661], [9.45, 1.05, 4.262], [4.449, 0.221, 4.121], [9.648, 0.967, 7.132], [2.706, 1.869, 8.675], [10.331, 6.169, 2.395], [7.833, 2.65, 6.182], [9.18, 9.929, 9.823], [1.652, 8.349, 6.878], [7.43, 8.772, 8.451], [1.768, 0.504, 3.508], [10.054, 3.451, 3.78], [5.0, 3.302, 10.201], [6.983, 5.323, 0.152], [2.348, 0.183, 5.972], [9.737, 8.763, 7.518], [2.451, 8.472, 3.273], [7.323, 5.646, 3.248], [8.478, 7.215, 5.181], [6.836, 0.763, 4.477], [1.013, 5.676, 7.752], [9.613, 1.762, 9.92], [8.154, 7.734, 1.045], [0.447, 2.002, 1.84], [4.953, 3.241, 4.433], [7.317, 0.865, 8.563], [2.326, 0.471, 0.704], [0.955, 0.01, 9.103]]}}, "run_times": ["melt and quench on the learned potential PET-MAD-S 1.6 (with VASP's single points, to correct its pressure), 6 runs (98 to 100 atoms): 2,876 to 5,854 s each on 4 vCPUs (AMD EPYC, Intel Xeon).", "r²SCAN+rVV10 relaxation in VASP, 6 runs (98 to 100 atoms): 191 to 1,172 s each on 16 vCPUs (AMD EPYC, Intel Xeon).", "r²SCAN response to a field in VASP, 4 runs (98 to 100 atoms): 1,277 to 1,869 s each on 16 vCPUs (AMD EPYC).", "r²SCAN+rVV10 force constants in VASP, 4 runs (98 to 100 atoms): 543 to 624 s each on 16 vCPUs (AMD EPYC).", "r²SCAN+rVV10 elastic constants in VASP, 6 runs (98 to 100 atoms): 809 to 1,422 s each on 16 vCPUs (AMD EPYC, Intel Xeon).", "HSE06 levels in VASP, 4 runs (98 to 100 atoms): 201 to 310 s each on 16 vCPUs (AMD EPYC).", "r²SCAN optical spectrum in VASP, 4 runs (98 to 100 atoms): 279 to 937 s each on 16 vCPUs (AMD EPYC)."]}